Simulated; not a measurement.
{"material": "amorphous Ge₀.₈Al₀.₂O₁.₉ on GaN", "family": "amorphous insulators on GaN and silicon carbide", "design": {"channel": "GaN", "host": "Ge", "guest": "Al", "share": 0.2, "nitrogen": 0}, "what": "one periodic stack of amorphous Ge₀.₈Al₀.₂O₁.₉ and GaN(0001), with two interfaces", "formula": "Al8Ga120Ge32H18N120O85", "method": "Quenched from the melt with the learned potential PET-MAD, and partly relaxed in r²SCAN with the channel's inner planes held. The barriers use this stack's line-up, HSE06 edges for the channel, and dielectric-dependent PBE0 edges for the vibrating glass. The channel is two mirrored halves, whose backs are capped with hydrogen and face each other across a gap.", "check_against_measurements": {"summary": "Barriers for holes were compared with 18 photoemission values from three groups, mostly of simple oxides on GaN. A change of insulator within one group's values was 0.63 eV off, against 1.03 eV for predicting no change, but among the metal oxides alone it was hardly better than predicting no change. Barriers for electrons failed the same check (1.6 eV off, no better than no change), and oxynitrides, the interface's own dipole and the other properties are unchecked.", "properties": {"barrier for holes": {"bar": "missed, with an error in a change of 0.63 eV, where 0.5 was allowed and predicting no change gives 1.03", "least_change_taken_as_resolved": "0.65 eV"}}, "failed": {"barrier for electrons": "an error in a change of 1.63 eV, against a bar of 0.50 and 1.60 for predicting no change"}}, "known_limit": "Against 12 measured cases on GaN and SiC, ten of this method's conduction edges were within about 0.8 eV, as often high as low. MgO's was about 3 eV too low, and that of an oxide of Al and Ti 1.5 eV too high. So a change in the barrier for electrons between insulators was no better than predicting none.", "caveats": ["By our own rule, a cell is partly crystallised if its cations' strongest Bragg peak is over half a perfect crystal's. Glassy ones have 0.15 to 0.4 of it, and some lie between.", "The hybrid's gaps of these glasses can miss those of real films by about 2 eV either way. Silica's is 9.9 eV against a measured 8.9 (Afanas'ev and Stesmans, 2000), and MgO's barriers on GaN are 2.3 eV for holes and 0.1 for electrons, against a measured 1.2 and 2.8 (Supardan and colleagues, 2019)."], "quench_ps": 13.8, "partly_crystallised": false, "strongest_bragg_peak_of_the_cations": 0.265, "barriers_ev": {"electrons": 1.507, "holes": 1.895}, "r2scan_gap_at_one_k_point_ev": 1.885, "largest_force_left_ev_angstrom": 0.084, "structure_from_learned_potential": {"lattice_angstrom": [[9.567, 5.524, 0.0], [-9.567, 5.524, 0.0], [0.0, 0.0, 47.686]], "sites_fractional": [["Ga", 0.9962, 0.5039, 0.5894], ["Ga", 0.1646, 0.8357, 0.5894], ["Ga", 0.9974, 0.0009, 0.5873], ["Ga", 0.1624, 0.3373, 0.5868], ["Ga", 0.3361, 0.67, 0.5891], ["Ga", 0.3305, 0.1669, 0.5868], ["Ga", 0.4953, 0.4984, 0.5867], ["Ga", 0.6646, 0.8371, 0.586], ["Ga", 0.4994, 0.002, 0.5885], ["Ga", 0.6662, 0.3364, 0.5892], ["Ga", 0.8261, 0.6648, 0.5895], ["Ga", 0.8357, 0.1714, 0.591], ["N", 0.1671, 0.6701, 0.5765], ["N", 0.3314, 0.0013, 0.575], ["N", 0.163, 0.1669, 0.5744], ["N", 0.3304, 0.5026, 0.5739], ["N", 0.4991, 0.8365, 0.5737], ["N", 0.498, 0.3305, 0.5742], ["N", 0.6622, 0.6681, 0.575], ["N", 0.8342, 0.0045, 0.575], ["N", 0.6687, 0.1688, 0.5761], ["N", 0.8309, 0.5032, 0.5745], ["N", 0.9951, 0.8324, 0.5756], ["N", 0.9961, 0.337, 0.5752], ["Ga", 0.1668, 0.6668, 0.5349], ["Ga", 0.3333, 0.9998, 0.5341], ["Ga", 0.1662, 0.1667, 0.5336], ["Ga", 0.3331, 0.5009, 0.5337], ["Ga", 0.4993, 0.8335, 0.5336], ["Ga", 0.5005, 0.3327, 0.5337], ["Ga", 0.6667, 0.6667, 0.5339], ["Ga", 0.8338, 0.0015, 0.5339], ["Ga", 0.6674, 0.1671, 0.5349], ["Ga", 0.833, 0.5003, 0.5342], ["Ga", 0.9991, 0.8325, 0.5344], ["Ga", 0.9987, 0.3337, 0.5343], ["N", 0.0, 0.5, 0.5205], ["N", 0.1667, 0.8333, 0.5205], ["N", 0.0, 0.0, 0.5205], ["N", 0.1667, 0.3333, 0.5205], ["N", 0.3333, 0.6667, 0.5205], ["N", 0.3333, 0.1667, 0.5205], ["N", 0.5, 0.5, 0.5205], ["N", 0.6667, 0.8333, 0.5205], ["N", 0.5, 0.0, 0.5205], ["N", 0.6667, 0.3333, 0.5205], ["N", 0.8333, 0.6667, 0.5205], ["N", 0.8333, 0.1667, 0.5205], ["Ga", 0.0, 0.5, 0.4795], ["Ga", 0.1667, 0.8333, 0.4795], ["Ga", 0.0, 0.0, 0.4795], ["Ga", 0.1667, 0.3333, 0.4795], ["Ga", 0.3333, 0.6667, 0.4795], ["Ga", 0.3333, 0.1667, 0.4795], ["Ga", 0.5, 0.5, 0.4795], ["Ga", 0.6667, 0.8333, 0.4795], ["Ga", 0.5, 0.0, 0.4795], ["Ga", 0.6667, 0.3333, 0.4795], ["Ga", 0.8333, 0.6667, 0.4795], ["Ga", 0.8333, 0.1667, 0.4795], ["N", 0.1667, 0.6667, 0.466], ["N", 0.3333, 1.0, 0.466], ["N", 0.1667, 0.1667, 0.466], ["N", 0.3333, 0.5, 0.466], ["N", 0.5, 0.8333, 0.466], ["N", 0.5, 0.3333, 0.466], ["N", 0.6667, 0.6667, 0.466], ["N", 0.8333, 1.0, 0.466], ["N", 0.6667, 0.1667, 0.466], ["N", 0.8333, 0.5, 0.466], ["N", 0.0, 0.8333, 0.466], ["N", 1.0, 0.3333, 0.466], ["Ga", 0.1667, 0.6667, 0.425], ["Ga", 0.3333, 1.0, 0.425], ["Ga", 0.1667, 0.1667, 0.425], ["Ga", 0.3333, 0.5, 0.425], ["Ga", 0.5, 0.8333, 0.425], ["Ga", 0.5, 0.3333, 0.425], ["Ga", 0.6667, 0.6667, 0.425], ["Ga", 0.8333, 1.0, 0.425], ["Ga", 0.6667, 0.1667, 0.425], ["Ga", 0.8333, 0.5, 0.425], ["Ga", 0.0, 0.8333, 0.425], ["Ga", 1.0, 0.3333, 0.425], ["N", 0.0, 0.5, 0.4116], ["N", 0.1667, 0.8333, 0.4116], ["N", 0.0, 0.0, 0.4116], ["N", 0.1667, 0.3333, 0.4116], ["N", 0.3333, 0.6667, 0.4116], ["N", 0.3333, 0.1667, 0.4116], ["N", 0.5, 0.5, 0.4116], ["N", 0.6667, 0.8333, 0.4116], ["N", 0.5, 0.0, 0.4116], ["N", 0.6667, 0.3333, 0.4116], ["N", 0.8333, 0.6667, 0.4116], ["N", 0.8333, 0.1667, 0.4116], ["Ga", 0.0, 0.5, 0.3705], ["Ga", 0.1667, 0.8333, 0.3705], ["Ga", 0.0, 0.0, 0.3705], ["Ga", 0.1667, 0.3333, 0.3705], ["Ga", 0.3333, 0.6667, 0.3705], ["Ga", 0.3333, 0.1667, 0.3705], ["Ga", 0.5, 0.5, 0.3705], ["Ga", 0.6667, 0.8333, 0.3705], ["Ga", 0.5, 0.0, 0.3705], ["Ga", 0.6667, 0.3333, 0.3705], ["Ga", 0.8333, 0.6667, 0.3705], ["Ga", 0.8333, 0.1667, 0.3705], ["N", 0.1667, 0.6667, 0.3571], ["N", 0.3333, 1.0, 0.3571], ["N", 0.1667, 0.1667, 0.3571], ["N", 0.3333, 0.5, 0.3571], ["N", 0.5, 0.8333, 0.3571], ["N", 0.5, 0.3333, 0.3571], ["N", 0.6667, 0.6667, 0.3571], ["N", 0.8333, 1.0, 0.3571], ["N", 0.6667, 0.1667, 0.3571], ["N", 0.8333, 0.5, 0.3571], ["N", 0.0, 0.8333, 0.3571], ["N", 1.0, 0.3333, 0.3571], ["H", 0.3333, 1.0, 0.3357], ["H", 0.1667, 0.1667, 0.3357], ["H", 0.3333, 0.5, 0.3357], ["H", 0.5, 0.8333, 0.3357], ["H", 0.6667, 0.6667, 0.3357], ["H", 0.6667, 0.1667, 0.3357], ["H", 0.8333, 0.5, 0.3357], ["H", 0.0, 0.8333, 0.3357], ["H", 1.0, 0.3333, 0.3357], ["Ga", 0.0022, 0.4944, 0.9992], ["Ga", 0.1679, 0.8345, 0.9984], ["Ga", 0.992, 0.9867, 0.9985], ["Ga", 0.1623, 0.3298, 0.0009], ["Ga", 0.3327, 0.6648, 0.0062], ["Ga", 0.3293, 0.1628, 0.0], ["Ga", 0.5023, 0.4999, 0.0003], ["Ga", 0.67, 0.8311, 0.9968], ["Ga", 0.4989, 0.9988, 0.0002], ["Ga", 0.6673, 0.329, 0.0014], ["Ga", 0.8271, 0.6571, 0.0003], ["Ga", 0.8329, 0.1634, 0.0016], ["N", 0.1658, 0.6658, 0.0131], ["N", 0.3348, 0.0016, 0.0139], ["N", 0.1605, 0.1603, 0.0124], ["N", 0.3302, 0.4963, 0.0143], ["N", 0.5019, 0.8309, 0.0124], ["N", 0.4989, 0.33, 0.0129], ["N", 0.6641, 0.6663, 0.014], ["N", 0.8316, 0.9955, 0.0132], ["N", 0.6658, 0.1638, 0.0147], ["N", 0.8364, 0.4942, 0.0134], ["N", 0.9968, 0.8232, 0.0134], ["N", 0.0001, 0.3303, 0.0143], ["Ga", 0.165, 0.667, 0.0546], ["Ga", 0.3336, 0.0003, 0.0543], ["Ga", 0.1652, 0.1649, 0.0539], ["Ga", 0.333, 0.4984, 0.0553], ["Ga", 0.5027, 0.8348, 0.0544], ["Ga", 0.4998, 0.3325, 0.0542], ["Ga", 0.6666, 0.6675, 0.0543], ["Ga", 0.8333, 0.9988, 0.0539], ["Ga", 0.6667, 0.1665, 0.0549], ["Ga", 0.8341, 0.4995, 0.0543], ["Ga", 0.9997, 0.832, 0.054], ["Ga", 1.0, 0.3332, 0.0547], ["N", 0.0, 0.5, 0.0679], ["N", 0.1667, 0.8333, 0.0679], ["N", 0.0, 0.0, 0.0679], ["N", 0.1667, 0.3333, 0.0679], ["N", 0.3333, 0.6667, 0.0679], ["N", 0.3333, 0.1667, 0.0679], ["N", 0.5, 0.5, 0.0679], ["N", 0.6667, 0.8333, 0.0679], ["N", 0.5, 0.0, 0.0679], ["N", 0.6667, 0.3333, 0.0679], ["N", 0.8333, 0.6667, 0.0679], ["N", 0.8333, 0.1667, 0.0679], ["Ga", 0.0, 0.5, 0.1089], ["Ga", 0.1667, 0.8333, 0.1089], ["Ga", 0.0, 0.0, 0.1089], ["Ga", 0.1667, 0.3333, 0.1089], ["Ga", 0.3333, 0.6667, 0.1089], ["Ga", 0.3333, 0.1667, 0.1089], ["Ga", 0.5, 0.5, 0.1089], ["Ga", 0.6667, 0.8333, 0.1089], ["Ga", 0.5, 0.0, 0.1089], ["Ga", 0.6667, 0.3333, 0.1089], ["Ga", 0.8333, 0.6667, 0.1089], ["Ga", 0.8333, 0.1667, 0.1089], ["N", 0.1667, 0.6667, 0.1224], ["N", 0.3333, 1.0, 0.1224], ["N", 0.1667, 0.1667, 0.1224], ["N", 0.3333, 0.5, 0.1224], ["N", 0.5, 0.8333, 0.1224], ["N", 0.5, 0.3333, 0.1224], ["N", 0.6667, 0.6667, 0.1224], ["N", 0.8333, 1.0, 0.1224], ["N", 0.6667, 0.1667, 0.1224], ["N", 0.8333, 0.5, 0.1224], ["N", 0.0, 0.8333, 0.1224], ["N", 1.0, 0.3333, 0.1224], ["Ga", 0.1667, 0.6667, 0.1634], ["Ga", 0.3333, 1.0, 0.1634], ["Ga", 0.1667, 0.1667, 0.1634], ["Ga", 0.3333, 0.5, 0.1634], ["Ga", 0.5, 0.8333, 0.1634], ["Ga", 0.5, 0.3333, 0.1634], ["Ga", 0.6667, 0.6667, 0.1634], ["Ga", 0.8333, 1.0, 0.1634], ["Ga", 0.6667, 0.1667, 0.1634], ["Ga", 0.8333, 0.5, 0.1634], ["Ga", 0.0, 0.8333, 0.1634], ["Ga", 1.0, 0.3333, 0.1634], ["N", 0.0, 0.5, 0.1768], ["N", 0.1667, 0.8333, 0.1768], ["N", 0.0, 0.0, 0.1768], ["N", 0.1667, 0.3333, 0.1768], ["N", 0.3333, 0.6667, 0.1768], ["N", 0.3333, 0.1667, 0.1768], ["N", 0.5, 0.5, 0.1768], ["N", 0.6667, 0.8333, 0.1768], ["N", 0.5, 0.0, 0.1768], ["N", 0.6667, 0.3333, 0.1768], ["N", 0.8333, 0.6667, 0.1768], ["N", 0.8333, 0.1667, 0.1768], ["Ga", 0.0, 0.5, 0.2179], ["Ga", 0.1667, 0.8333, 0.2179], ["Ga", 0.0, 0.0, 0.2179], ["Ga", 0.1667, 0.3333, 0.2179], ["Ga", 0.3333, 0.6667, 0.2179], ["Ga", 0.3333, 0.1667, 0.2179], ["Ga", 0.5, 0.5, 0.2179], ["Ga", 0.6667, 0.8333, 0.2179], ["Ga", 0.5, 0.0, 0.2179], ["Ga", 0.6667, 0.3333, 0.2179], ["Ga", 0.8333, 0.6667, 0.2179], ["Ga", 0.8333, 0.1667, 0.2179], ["N", 0.1667, 0.6667, 0.2313], ["N", 0.3333, 1.0, 0.2313], ["N", 0.1667, 0.1667, 0.2313], ["N", 0.3333, 0.5, 0.2313], ["N", 0.5, 0.8333, 0.2313], ["N", 0.5, 0.3333, 0.2313], ["N", 0.6667, 0.6667, 0.2313], ["N", 0.8333, 1.0, 0.2313], ["N", 0.6667, 0.1667, 0.2313], ["N", 0.8333, 0.5, 0.2313], ["N", 0.0, 0.8333, 0.2313], ["N", 1.0, 0.3333, 0.2313], ["H", 0.3333, 1.0, 0.2527], ["H", 0.1667, 0.1667, 0.2527], ["H", 0.3333, 0.5, 0.2527], ["H", 0.5, 0.8333, 0.2527], ["H", 0.6667, 0.6667, 0.2527], ["H", 0.6667, 0.1667, 0.2527], ["H", 0.8333, 0.5, 0.2527], ["H", 0.0, 0.8333, 0.2527], ["H", 1.0, 0.3333, 0.2527], ["Ge", 0.4999, 0.8462, 0.641], ["O", 0.4215, 0.2305, 0.7069], ["O", 0.8055, 0.7173, 0.8209], ["O", 0.5691, 0.5514, 0.6737], ["Ge", 0.8255, 0.4698, 0.6442], ["O", 0.3395, 0.3045, 0.8048], ["O", 0.0404, 0.4087, 0.7529], ["O", 0.8319, 0.1798, 0.9637], ["O", 0.4486, 0.4729, 0.964], ["O", 0.2608, 0.5961, 0.928], ["O", 0.7604, 0.8383, 0.7725], ["Al", 0.5819, 0.2611, 0.7303], ["O", 0.9372, 0.0186, 0.8155], ["O", 0.9954, 0.6998, 0.8786], ["Ge", 0.6759, 0.1477, 0.9482], ["O", 0.5167, 0.0793, 0.7346], ["Al", 0.6708, 0.8771, 0.6973], ["O", 0.1687, 0.3364, 0.625], ["Ge", 0.4876, 0.4197, 0.6974], ["O", 0.2124, 0.8704, 0.9627], ["O", 0.5428, 0.9022, 0.7745], ["O", 0.5491, 0.7137, 0.8151], ["O", 0.0487, 0.5612, 0.8242], ["Al", 0.1894, 0.3307, 0.6996], ["O", 0.8136, 0.1342, 0.7734], ["Ge", 0.104, 0.8852, 0.8811], ["O", 0.8286, 0.5733, 0.6741], ["O", 0.6742, 0.8722, 0.6253], ["O", 0.5401, 0.167, 0.8693], ["O", 0.2959, 0.1672, 0.9598], ["Ge", 0.1541, 0.9988, 0.6431], ["O", 0.3624, 0.4484, 0.7185], ["Ge", 0.9578, 0.8764, 0.8256], ["O", 0.9818, 0.2894, 0.8199], ["Ge", 0.2956, 0.3499, 0.8365], ["Ge", 0.2363, 0.1, 0.7095], ["O", 0.0877, 0.8421, 0.8138], ["O", 0.3131, 0.3289, 0.6738], ["O", 0.745, 0.9906, 0.7255], ["Ge", 0.2103, 0.5973, 0.8369], ["O", 0.5421, 0.4038, 0.9207], ["O", 0.2309, 0.9994, 0.7384], ["O", 0.2502, 0.6177, 0.7184], ["Ge", 0.6379, 0.3365, 0.8557], ["O", 0.4737, 0.4566, 0.6238], ["O", 0.8159, 0.0658, 0.6762], ["Ge", 0.3858, 0.0513, 0.7572], ["O", 0.7122, 0.1543, 0.9126], ["O", 0.2693, 0.9323, 0.8673], ["O", 0.8684, 0.1599, 0.6293], ["Ge", 0.3602, 0.6843, 0.8976], ["O", 0.8312, 0.498, 0.9182], ["Al", 0.9016, 0.2474, 0.666], ["O", 0.7781, 0.8285, 0.6709], ["O", 0.3392, 0.9783, 0.7899], ["Ge", 0.1068, 0.4393, 0.9378], ["O", 0.3756, 0.6106, 0.7674], ["Ge", 0.9747, 0.1533, 0.8397], ["Ge", 0.424, 0.0128, 0.888], ["Ge", 0.103, 0.5797, 0.7388], ["O", 0.6103, 0.5334, 0.7812], ["O", 0.7669, 0.3152, 0.7317], ["O", 0.4026, 0.0708, 0.9199], ["O", 0.6793, 0.5028, 0.8733], ["Ge", 0.3207, 0.3305, 0.9465], ["O", 0.5328, 0.8597, 0.6757], ["Ge", 0.6944, 0.4575, 0.9412], ["O", 0.8588, 0.1256, 0.867], ["O", 0.6756, 0.3425, 0.6272], ["O", 0.8227, 0.351, 0.6734], ["O", 0.1666, 0.3384, 0.9603], ["Ge", 0.832, 0.6195, 0.894], ["O", 0.2263, 0.6273, 0.8724], ["Ge", 0.7084, 0.9601, 0.7602], ["O", 0.0034, 0.9319, 0.8603], ["Ge", 0.4023, 0.6217, 0.7316], ["O", 0.2958, 0.3499, 0.9114], ["O", 0.796, 0.6369, 0.6272], ["O", 0.1581, 0.8626, 0.6274], ["O", 0.6435, 0.4291, 0.7142], ["O", 0.591, 0.3277, 0.8208], ["O", 0.1503, 0.7113, 0.7649], ["Al", 0.2465, 0.0003, 0.9391], ["O", 0.7929, 0.7309, 0.914], ["Al", 0.8233, 0.4612, 0.7033], ["O", 0.6605, 0.3024, 0.9605], ["O", 0.4899, 0.9846, 0.6264], ["Al", 0.4468, 0.745, 0.7919], ["O", 0.4895, 0.251, 0.7644], ["O", 0.2825, 0.496, 0.8282], ["O", 0.5668, 0.7254, 0.7192], ["Ge", 0.6774, 0.702, 0.7968], ["O", 0.3797, 0.6864, 0.6265], ["O", 0.4813, 0.6248, 0.8922], ["Ge", 0.9018, 0.3907, 0.821], ["O", 0.8094, 0.3662, 0.8521], ["O", 0.1458, 0.2213, 0.8525], ["Al", 0.7372, 0.657, 0.6609], ["Ge", 0.5111, 0.3634, 0.7933], ["O", 0.1149, 0.9501, 0.9141], ["O", 0.0238, 0.4918, 0.9613], ["Ge", 0.8702, 0.1573, 0.9031], ["Ge", 0.8613, 0.2976, 0.7601], ["O", 0.8786, 0.0183, 0.9171], ["O", 0.428, 0.3779, 0.8608], ["O", 0.455, 0.8685, 0.8953], ["O", 0.0601, 0.3367, 0.6825], ["O", 0.6826, 0.8273, 0.9586], ["Ge", 0.4622, 0.457, 0.8942], ["O", 0.9905, 0.9917, 0.6298], ["O", 0.9799, 0.5056, 0.6274], ["O", 0.0128, 0.3263, 0.9105], ["O", 0.1703, 0.9974, 0.6789], ["O", 0.9754, 0.584, 0.7197], ["Ge", 0.8317, 0.8725, 0.9381], ["Ge", 0.1991, 0.8078, 0.795], ["O", 0.9697, 0.9271, 0.9622], ["O", 0.8255, 0.3811, 0.7886], ["O", 0.2891, 0.1622, 0.6275], ["O", 0.5305, 0.0096, 0.9627], ["Ge", 0.3158, 0.3409, 0.6376], ["Ge", 0.8304, 0.9821, 0.6464], ["O", 0.7356, 0.579, 0.9671], ["O", 0.1392, 0.1757, 0.7173], ["O", 0.3063, 0.7472, 0.8138]]}, "structure_after_r2scan": {"lattice_angstrom": [[9.567, 5.524, 0.0], [-9.567, 5.524, 0.0], [0.0, 0.0, 47.686]], "sites_fractional": [["Ga", 0.9981, 0.5046, 0.5891], ["Ga", 0.1661, 0.8366, 0.5893], ["Ga", 0.9997, 0.0018, 0.5873], ["Ga", 0.1644, 0.3379, 0.587], ["Ga", 0.3382, 0.6711, 0.5893], ["Ga", 0.3326, 0.1681, 0.5868], ["Ga", 0.4973, 0.4997, 0.5867], ["Ga", 0.6665, 0.8381, 0.586], ["Ga", 0.5012, 0.003, 0.5885], ["Ga", 0.6684, 0.3375, 0.5892], ["Ga", 0.8281, 0.6658, 0.5894], ["Ga", 0.8378, 0.1721, 0.5908], ["N", 0.169, 0.6712, 0.5765], ["N", 0.3333, 0.0024, 0.5751], ["N", 0.1651, 0.1679, 0.5745], ["N", 0.3322, 0.5037, 0.574], ["N", 0.501, 0.8375, 0.5737], ["N", 0.4999, 0.3317, 0.5743], ["N", 0.6641, 0.6691, 0.5749], ["N", 0.8365, 0.0054, 0.575], ["N", 0.6705, 0.1698, 0.5761], ["N", 0.8327, 0.5042, 0.5744], ["N", 0.9969, 0.8335, 0.5756], ["N", 0.9984, 0.3378, 0.5752], ["Ga", 0.1671, 0.6671, 0.5349], ["Ga", 0.3336, 0.0, 0.5341], ["Ga", 0.1665, 0.1669, 0.5336], ["Ga", 0.3332, 0.5011, 0.5337], ["Ga", 0.4995, 0.8336, 0.5336], ["Ga", 0.5007, 0.3328, 0.5337], ["Ga", 0.6668, 0.6669, 0.5339], ["Ga", 0.8342, 0.0017, 0.5339], ["Ga", 0.6677, 0.1673, 0.5349], ["Ga", 0.8333, 0.5005, 0.5342], ["Ga", 0.9993, 0.8326, 0.5344], ["Ga", 0.9991, 0.3339, 0.5343], ["N", 0.0, 0.5, 0.5205], ["N", 0.1667, 0.8333, 0.5205], ["N", 0.0, 0.0, 0.5205], ["N", 0.1667, 0.3333, 0.5205], ["N", 0.3333, 0.6667, 0.5205], ["N", 0.3333, 0.1667, 0.5205], ["N", 0.5, 0.5, 0.5205], ["N", 0.6667, 0.8333, 0.5205], ["N", 0.5, 0.0, 0.5205], ["N", 0.6667, 0.3333, 0.5205], ["N", 0.8333, 0.6667, 0.5205], ["N", 0.8333, 0.1667, 0.5205], ["Ga", 0.0, 0.5, 0.4795], ["Ga", 0.1667, 0.8333, 0.4795], ["Ga", 0.0, 0.0, 0.4795], ["Ga", 0.1667, 0.3333, 0.4795], ["Ga", 0.3333, 0.6667, 0.4795], ["Ga", 0.3333, 0.1667, 0.4795], ["Ga", 0.5, 0.5, 0.4795], ["Ga", 0.6667, 0.8333, 0.4795], ["Ga", 0.5, 0.0, 0.4795], ["Ga", 0.6667, 0.3333, 0.4795], ["Ga", 0.8333, 0.6667, 0.4795], ["Ga", 0.8333, 0.1667, 0.4795], ["N", 0.1667, 0.6667, 0.466], ["N", 0.3333, 1.0, 0.466], ["N", 0.1667, 0.1667, 0.466], ["N", 0.3333, 0.5, 0.466], ["N", 0.5, 0.8333, 0.466], ["N", 0.5, 0.3333, 0.466], ["N", 0.6667, 0.6667, 0.466], ["N", 0.8333, 1.0, 0.466], ["N", 0.6667, 0.1667, 0.466], ["N", 0.8333, 0.5, 0.466], ["N", 0.0, 0.8333, 0.466], ["N", 1.0, 0.3333, 0.466], ["Ga", 0.1667, 0.6667, 0.425], ["Ga", 0.3333, 1.0, 0.425], ["Ga", 0.1667, 0.1667, 0.425], ["Ga", 0.3333, 0.5, 0.425], ["Ga", 0.5, 0.8333, 0.425], ["Ga", 0.5, 0.3333, 0.425], ["Ga", 0.6667, 0.6667, 0.425], ["Ga", 0.8333, 1.0, 0.425], ["Ga", 0.6667, 0.1667, 0.425], ["Ga", 0.8333, 0.5, 0.425], ["Ga", 0.0, 0.8333, 0.425], ["Ga", 1.0, 0.3333, 0.425], ["N", 0.0, 0.5, 0.4116], ["N", 0.1667, 0.8333, 0.4116], ["N", 0.0, 0.0, 0.4116], ["N", 0.1667, 0.3333, 0.4116], ["N", 0.3333, 0.6667, 0.4116], ["N", 0.3333, 0.1667, 0.4116], ["N", 0.5, 0.5, 0.4116], ["N", 0.6667, 0.8333, 0.4116], ["N", 0.5, 0.0, 0.4116], ["N", 0.6667, 0.3333, 0.4116], ["N", 0.8333, 0.6667, 0.4116], ["N", 0.8333, 0.1667, 0.4116], ["Ga", 0.0, 0.5, 0.3705], ["Ga", 0.1667, 0.8333, 0.3705], ["Ga", 0.0, 0.0, 0.3705], ["Ga", 0.1667, 0.3333, 0.3705], ["Ga", 0.3333, 0.6667, 0.3705], ["Ga", 0.3333, 0.1667, 0.3705], ["Ga", 0.5, 0.5, 0.3705], ["Ga", 0.6667, 0.8333, 0.3705], ["Ga", 0.5, 0.0, 0.3705], ["Ga", 0.6667, 0.3333, 0.3705], ["Ga", 0.8333, 0.6667, 0.3705], ["Ga", 0.8333, 0.1667, 0.3705], ["N", 0.1667, 0.6667, 0.3571], ["N", 0.3333, 1.0, 0.3571], ["N", 0.1667, 0.1667, 0.3571], ["N", 0.3333, 0.5, 0.3571], ["N", 0.5, 0.8333, 0.3571], ["N", 0.5, 0.3333, 0.3571], ["N", 0.6667, 0.6667, 0.3571], ["N", 0.8333, 1.0, 0.3571], ["N", 0.6667, 0.1667, 0.3571], ["N", 0.8333, 0.5, 0.3571], ["N", 0.0, 0.8333, 0.3571], ["N", 1.0, 0.3333, 0.3571], ["H", 0.3333, 1.0, 0.3357], ["H", 0.1667, 0.1667, 0.3357], ["H", 0.3333, 0.5, 0.3357], ["H", 0.5, 0.8333, 0.3357], ["H", 0.6667, 0.6667, 0.3357], ["H", 0.6667, 0.1667, 0.3357], ["H", 0.8333, 0.5, 0.3357], ["H", 0.0, 0.8333, 0.3357], ["H", 1.0, 0.3333, 0.3357], ["Ga", 0.0024, 0.4959, 0.9995], ["Ga", 0.1695, 0.8353, 0.9982], ["Ga", 0.9922, 0.986, 0.9985], ["Ga", 0.1618, 0.3303, 0.0015], ["Ga", 0.3335, 0.6658, 0.0059], ["Ga", 0.3303, 0.1635, 0.0006], ["Ga", 0.5037, 0.5005, 0.9997], ["Ga", 0.6705, 0.8318, 0.9963], ["Ga", 0.5004, 0.9994, 0.0001], ["Ga", 0.6677, 0.33, 0.0009], ["Ga", 0.8285, 0.6591, 0.9999], ["Ga", 0.8334, 0.1646, 0.0013], ["N", 0.1667, 0.6667, 0.0132], ["N", 0.3362, 0.0023, 0.0139], ["N", 0.1607, 0.1607, 0.0125], ["N", 0.3315, 0.4971, 0.0139], ["N", 0.5031, 0.8316, 0.0124], ["N", 0.4998, 0.3308, 0.0129], ["N", 0.6649, 0.6671, 0.0137], ["N", 0.8322, 0.9964, 0.0129], ["N", 0.6667, 0.1653, 0.0145], ["N", 0.8362, 0.4951, 0.0133], ["N", 0.9987, 0.8239, 0.0135], ["N", 1.0, 0.3313, 0.0144], ["Ga", 0.1651, 0.6672, 0.0546], ["Ga", 0.3338, 0.0004, 0.0544], ["Ga", 0.165, 0.1648, 0.0541], ["Ga", 0.3334, 0.4988, 0.0551], ["Ga", 0.5029, 0.8348, 0.0543], ["Ga", 0.5001, 0.3328, 0.0542], ["Ga", 0.6667, 0.6676, 0.0541], ["Ga", 0.8332, 0.999, 0.0538], ["Ga", 0.6668, 0.1669, 0.0548], ["Ga", 0.8339, 0.4997, 0.0542], ["Ga", 0.9998, 0.8318, 0.054], ["Ga", 0.9996, 0.3332, 0.0549], ["N", 0.0, 0.5, 0.0679], ["N", 0.1667, 0.8333, 0.0679], ["N", 0.0, 0.0, 0.0679], ["N", 0.1667, 0.3333, 0.0679], ["N", 0.3333, 0.6667, 0.0679], ["N", 0.3333, 0.1667, 0.0679], ["N", 0.5, 0.5, 0.0679], ["N", 0.6667, 0.8333, 0.0679], ["N", 0.5, 0.0, 0.0679], ["N", 0.6667, 0.3333, 0.0679], ["N", 0.8333, 0.6667, 0.0679], ["N", 0.8333, 0.1667, 0.0679], ["Ga", 0.0, 0.5, 0.1089], ["Ga", 0.1667, 0.8333, 0.1089], ["Ga", 0.0, 0.0, 0.1089], ["Ga", 0.1667, 0.3333, 0.1089], ["Ga", 0.3333, 0.6667, 0.1089], ["Ga", 0.3333, 0.1667, 0.1089], ["Ga", 0.5, 0.5, 0.1089], ["Ga", 0.6667, 0.8333, 0.1089], ["Ga", 0.5, 0.0, 0.1089], ["Ga", 0.6667, 0.3333, 0.1089], ["Ga", 0.8333, 0.6667, 0.1089], ["Ga", 0.8333, 0.1667, 0.1089], ["N", 0.1667, 0.6667, 0.1224], ["N", 0.3333, 1.0, 0.1224], ["N", 0.1667, 0.1667, 0.1224], ["N", 0.3333, 0.5, 0.1224], ["N", 0.5, 0.8333, 0.1224], ["N", 0.5, 0.3333, 0.1224], ["N", 0.6667, 0.6667, 0.1224], ["N", 0.8333, 1.0, 0.1224], ["N", 0.6667, 0.1667, 0.1224], ["N", 0.8333, 0.5, 0.1224], ["N", 0.0, 0.8333, 0.1224], ["N", 1.0, 0.3333, 0.1224], ["Ga", 0.1667, 0.6667, 0.1634], ["Ga", 0.3333, 1.0, 0.1634], ["Ga", 0.1667, 0.1667, 0.1634], ["Ga", 0.3333, 0.5, 0.1634], ["Ga", 0.5, 0.8333, 0.1634], ["Ga", 0.5, 0.3333, 0.1634], ["Ga", 0.6667, 0.6667, 0.1634], ["Ga", 0.8333, 1.0, 0.1634], ["Ga", 0.6667, 0.1667, 0.1634], ["Ga", 0.8333, 0.5, 0.1634], ["Ga", 0.0, 0.8333, 0.1634], ["Ga", 1.0, 0.3333, 0.1634], ["N", 0.0, 0.5, 0.1768], ["N", 0.1667, 0.8333, 0.1768], ["N", 0.0, 0.0, 0.1768], ["N", 0.1667, 0.3333, 0.1768], ["N", 0.3333, 0.6667, 0.1768], ["N", 0.3333, 0.1667, 0.1768], ["N", 0.5, 0.5, 0.1768], ["N", 0.6667, 0.8333, 0.1768], ["N", 0.5, 0.0, 0.1768], ["N", 0.6667, 0.3333, 0.1768], ["N", 0.8333, 0.6667, 0.1768], ["N", 0.8333, 0.1667, 0.1768], ["Ga", 0.0, 0.5, 0.2179], ["Ga", 0.1667, 0.8333, 0.2179], ["Ga", 0.0, 0.0, 0.2179], ["Ga", 0.1667, 0.3333, 0.2179], ["Ga", 0.3333, 0.6667, 0.2179], ["Ga", 0.3333, 0.1667, 0.2179], ["Ga", 0.5, 0.5, 0.2179], ["Ga", 0.6667, 0.8333, 0.2179], ["Ga", 0.5, 0.0, 0.2179], ["Ga", 0.6667, 0.3333, 0.2179], ["Ga", 0.8333, 0.6667, 0.2179], ["Ga", 0.8333, 0.1667, 0.2179], ["N", 0.1667, 0.6667, 0.2313], ["N", 0.3333, 1.0, 0.2313], ["N", 0.1667, 0.1667, 0.2313], ["N", 0.3333, 0.5, 0.2313], ["N", 0.5, 0.8333, 0.2313], ["N", 0.5, 0.3333, 0.2313], ["N", 0.6667, 0.6667, 0.2313], ["N", 0.8333, 1.0, 0.2313], ["N", 0.6667, 0.1667, 0.2313], ["N", 0.8333, 0.5, 0.2313], ["N", 0.0, 0.8333, 0.2313], ["N", 1.0, 0.3333, 0.2313], ["H", 0.3333, 1.0, 0.2527], ["H", 0.1667, 0.1667, 0.2527], ["H", 0.3333, 0.5, 0.2527], ["H", 0.5, 0.8333, 0.2527], ["H", 0.6667, 0.6667, 0.2527], ["H", 0.6667, 0.1667, 0.2527], ["H", 0.8333, 0.5, 0.2527], ["H", 0.0, 0.8333, 0.2527], ["H", 1.0, 0.3333, 0.2527], ["Ge", 0.5038, 0.849, 0.6413], ["O", 0.4287, 0.2352, 0.7074], ["O", 0.8264, 0.7187, 0.8192], ["O", 0.5766, 0.5543, 0.6739], ["Ge", 0.8296, 0.4705, 0.6444], ["O", 0.3583, 0.3104, 0.8054], ["O", 0.0542, 0.4113, 0.7509], ["O", 0.8336, 0.1842, 0.9634], ["O", 0.4505, 0.4646, 0.9632], ["O", 0.2601, 0.5973, 0.9284], ["O", 0.7779, 0.841, 0.7716], ["Al", 0.5933, 0.2645, 0.7302], ["O", 0.9551, 0.0198, 0.8159], ["O", 0.0183, 0.7058, 0.8822], ["Ge", 0.6767, 0.1487, 0.9477], ["O", 0.5252, 0.082, 0.7336], ["Al", 0.6804, 0.8826, 0.6969], ["O", 0.1723, 0.3376, 0.6252], ["Ge", 0.4956, 0.4231, 0.6978], ["O", 0.2186, 0.8723, 0.9626], ["O", 0.5619, 0.9068, 0.7748], ["O", 0.5685, 0.7174, 0.8148], ["O", 0.0617, 0.5611, 0.8245], ["Al", 0.1974, 0.3376, 0.6999], ["O", 0.8335, 0.1381, 0.7728], ["Ge", 0.1185, 0.8917, 0.8823], ["O", 0.8354, 0.5765, 0.674], ["O", 0.678, 0.8766, 0.625], ["O", 0.5524, 0.1731, 0.8693], ["O", 0.2946, 0.1647, 0.9604], ["Ge", 0.1587, 0.0025, 0.6433], ["O", 0.3715, 0.4549, 0.7186], ["Ge", 0.9749, 0.8773, 0.8259], ["O", 0.0036, 0.2902, 0.8199], ["Ge", 0.3121, 0.356, 0.8368], ["Ge", 0.2432, 0.106, 0.7098], ["O", 0.1116, 0.8505, 0.8156], ["O", 0.3198, 0.3329, 0.6741], ["O", 0.7589, 0.9951, 0.7251], ["Ge", 0.2246, 0.6008, 0.8368], ["O", 0.5564, 0.4133, 0.9179], ["O", 0.2403, 0.0062, 0.7387], ["O", 0.264, 0.6291, 0.7185], ["Ge", 0.6627, 0.3416, 0.8558], ["O", 0.4771, 0.4606, 0.6239], ["O", 0.8228, 0.0701, 0.6761], ["Ge", 0.3968, 0.0565, 0.7568], ["O", 0.7162, 0.1513, 0.9121], ["O", 0.2839, 0.941, 0.8684], ["O", 0.8732, 0.1626, 0.6291], ["Ge", 0.3647, 0.6905, 0.8988], ["O", 0.8403, 0.4998, 0.9194], ["Al", 0.9095, 0.2514, 0.6659], ["O", 0.7834, 0.8322, 0.6705], ["O", 0.3552, 0.9777, 0.7888], ["Ge", 0.1049, 0.4418, 0.938], ["O", 0.3882, 0.6169, 0.7675], ["Ge", 0.9926, 0.154, 0.8402], ["Ge", 0.4387, 0.0222, 0.8887], ["Ge", 0.1135, 0.5844, 0.7384], ["O", 0.6267, 0.5364, 0.7806], ["O", 0.7781, 0.3188, 0.7317], ["O", 0.4182, 0.0801, 0.9209], ["O", 0.7134, 0.5108, 0.8707], ["Ge", 0.3116, 0.3247, 0.9475], ["O", 0.5396, 0.8637, 0.6759], ["Ge", 0.6976, 0.4601, 0.9407], ["O", 0.8746, 0.1234, 0.8674], ["O", 0.6792, 0.3461, 0.6272], ["O", 0.8281, 0.353, 0.6734], ["O", 0.1635, 0.3389, 0.9607], ["Ge", 0.8482, 0.6222, 0.8944], ["O", 0.2379, 0.6325, 0.8723], ["Ge", 0.7258, 0.9635, 0.7599], ["O", 0.0109, 0.927, 0.8612], ["Ge", 0.414, 0.6287, 0.7317], ["O", 0.2943, 0.344, 0.912], ["O", 0.8011, 0.6419, 0.6271], ["O", 0.1614, 0.8663, 0.6273], ["O", 0.653, 0.4322, 0.7143], ["O", 0.6113, 0.3344, 0.8212], ["O", 0.1514, 0.7087, 0.7657], ["Al", 0.2595, 0.0056, 0.9395], ["O", 0.8012, 0.732, 0.9134], ["Al", 0.8321, 0.4655, 0.7032], ["O", 0.6594, 0.3024, 0.9599], ["O", 0.4939, 0.9872, 0.6265], ["Al", 0.4648, 0.7499, 0.7921], ["O", 0.5035, 0.2543, 0.7648], ["O", 0.299, 0.5018, 0.8283], ["O", 0.5778, 0.7314, 0.7192], ["Ge", 0.6959, 0.7055, 0.7961], ["O", 0.3831, 0.6895, 0.6267], ["O", 0.4847, 0.6294, 0.8951], ["Ge", 0.9196, 0.3881, 0.8205], ["O", 0.8252, 0.3514, 0.8515], ["O", 0.1646, 0.2223, 0.8527], ["Al", 0.7441, 0.6606, 0.6608], ["Ge", 0.5293, 0.368, 0.7939], ["O", 0.1306, 0.9644, 0.9145], ["O", 0.0238, 0.4947, 0.9617], ["Ge", 0.8762, 0.1563, 0.9032], ["Ge", 0.8762, 0.2995, 0.7591], ["O", 0.8868, 0.021, 0.9186], ["O", 0.4448, 0.3952, 0.8618], ["O", 0.4635, 0.8739, 0.8966], ["O", 0.0678, 0.342, 0.6825], ["O", 0.6804, 0.8242, 0.958], ["Ge", 0.4582, 0.4595, 0.8958], ["O", 0.9952, 0.9955, 0.6299], ["O", 0.9823, 0.5052, 0.6272], ["O", 0.0155, 0.328, 0.9106], ["O", 0.1767, 0.0028, 0.6791], ["O", 0.9864, 0.5881, 0.719], ["Ge", 0.8312, 0.8681, 0.938], ["Ge", 0.2138, 0.8099, 0.795], ["O", 0.9638, 0.9151, 0.963], ["O", 0.8439, 0.3819, 0.7883], ["O", 0.2936, 0.1655, 0.6276], ["O", 0.5349, 0.0084, 0.9627], ["Ge", 0.3201, 0.3439, 0.6379], ["Ge", 0.8346, 0.9858, 0.6461], ["O", 0.7343, 0.5784, 0.967], ["O", 0.1471, 0.1828, 0.7177], ["O", 0.3212, 0.7497, 0.8137]]}, "definitions": "The barrier for holes is the channel's valence edge less the insulator's, and that for electrons is the insulator's conduction edge less the channel's. By our own rule, the glass's valence edge passes over one filled level for every 20 anions, which in oxides usually puts it 0.2 to 0.7 eV under the highest, and with nitrogen can put it further. Its conduction edge passes over up to as many empty levels that are spread over fewer than ten atoms.", "run_times": ["r²SCAN and HSE06 on the channel's crystal (4 atoms): 11 s on 16 vCPUs (Intel Xeon).", "melt, quench and vibrations of the glass with PET-MAD, 6 runs (116 atoms): 2,200 to 2,791 s each on 4 vCPUs (AMD EPYC).", "r²SCAN relaxation of the glass in the DFT code, 6 runs (116 atoms): 243 to 450 s each on 16 vCPUs (Intel Xeon).", "levels of the glass in the DFT code, once with HSE06 and twice with dielectric-dependent PBE0, 6 runs (116 atoms): 543 to 1,738 s each on 16 vCPUs (Intel Xeon).", "melt and quench of the insulator on the channel with PET-MAD, 10 runs (293 atoms): 981 to 2,770 s each on 16 vCPUs (AMD EPYC, Intel Xeon).", "r²SCAN relaxation of the stack in the DFT code, 10 runs (383 atoms): 373 to 1,180 s each on 16 vCPUs (Intel Xeon)."]}